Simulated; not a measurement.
{"formula": "LaNi4Ga6", "space_group": "P-6m2", "property": "plasma frequency and Fermi velocity", "method": {"name": "r²SCAN", "program": "The DFT code and BoltzTraP2 26.3.1", "known_error": "In our tests on 28 metals, its plasma frequencies missed the measured ones by 13% in the median and were mostly too high, most of all in the magnets Fe and FeSn, at 1.7 and 2.6 times the measured."}, "notes": ["BoltzTraP2 interpolated the bands from 126 irreducible k-points. The sums over the Fermi surface are at 300 K, without spin–orbit coupling. The plasma frequency is Drude's, unscreened. All electrons are taken to have one mean free path λ, which isn't calculated. Correlations that make electrons heavier are left out."], "structure": {"cell": {"a": 6.918, "c": 3.981}, "sites": [["La", "1a", 0, 0, 0], ["Ni", "1c", "1/3", "2/3", 0], ["Ni", "3k", 0.7882, 0.2118, 0.5], ["Ga", "3j", 0.5347, 0.4653, 0], ["Ga", "3k", 0.2011, 0.7989, 0.5]], "relaxed_in": "r²SCAN", "starting_structure": "a calculated one from the Alexandria database"}, "values": {"plasma_frequency_eV": 4.59, "rms_fermi_velocity_1e5_m_per_s": 4.86, "resistivity_times_mean_free_path_1e-16_ohm_m2": 12.7, "lowest_plasma_frequency_eV": 3.73, "highest_plasma_frequency_eV": 5.94, "resistivity_times_mean_free_path_along_best_axis_1e-16_ohm_m2": 7.82, "resistivity_times_mean_free_path_along_worst_axis_1e-16_ohm_m2": 18.6}, "ground_state": {"method": "r²SCAN", "program": "dft", "energy_above_hull_meV_per_atom": 51, "magnetic_order": "none"}, "notes_on_the_results": {"notes": ["The plasma frequency is 3.73 eV in the ab plane and 5.94 along c, with a root mean square of 4.59. On their own k-mesh, these sums have 0.51 states per eV and atom at the Fermi level.", "The resistivity times λ is 18.6 × 10⁻¹⁶ Ω m² in the ab plane and 7.82 along c, with a harmonic mean of 12.7."]}, "run_times": {"this_property": ["r²SCAN single point with band energies (11 atoms, 360 k-points, bands at 56 k-points): 29 s on 4 vCPUs (AMD EPYC).", "r²SCAN single point with band energies, 2 runs (11 atoms, 360 k-points): 12 s (bands at 126 k-points) and 28 s (bands at 320 k-points) on 16 vCPUs (AMD EPYC).", "BoltzTraP2, band interpolation and Boltzmann transport, 2 runs (11 atoms, 6 bands): 7 s (56 irreducible k-points) and 12 s (126 irreducible k-points) on 4 vCPUs (Intel Xeon).", "Together these used 14 vCPU-minutes."]}}